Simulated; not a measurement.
{"formula": "LaFeRuP2", "space_group": "I-4m2", "property": "magnetocrystalline anisotropy and orbital moments", "method": {"name": "r²SCAN with spin–orbit coupling, in the projected form, by second variation, summed by tetrahedra", "program": "dft", "known_error": "On 20 ferromagnetic metals in our tests, given their measured structures and orders, it had the measured easy direction for 16 and the anisotropy constant within a factor of two for 10, but another order can reverse its sign. r²SCAN has no unique form for spins that can tilt. On 60 random magnets with small cells, in the DFT code but with smearing, older PAW data and coarser k-meshes, the spin–orbit part in its multicollinear form, which we trust less, differed from the projected form's by a median of 21%, and had the other sign for 6. In the projected form, second variation came within 10% of self-consistent runs for 56 of the 58 of those that had both."}, "notes": ["In the calculated order, spins are opposed in half of the Fe–Fe pairs at 3.91 Å and in all at 5.53 Å. The real crystal's pattern can be another.", "The anisotropy is for 0 K, and includes the dipolar energy. We haven't tested the orbital moments against measurements.", "The remaining notes are on the crystal's structure and ground state.", "r²SCAN puts the magnetic metals Cr, Fe and Co too low in energy beside many of their compounds, so one that has been made can seem unstable, most of all where that element is among its competing phases.", "r²SCAN can give a metal moments that are too large, or that the real one lacks, and can choose the wrong order."], "structure": {"cell": {"a": 3.911, "c": 11.102}, "sites": [["La", "2a", 0, 0, 0], ["Fe", "2c", 0, 0.5, 0.25], ["Ru", "2d", 0, 0.5, 0.75], ["P", "4e", 0, 0, 0.3528]], "relaxed_in": "r²SCAN", "starting_structure": "a calculated one from the Alexandria database"}, "values": {"anisotropy_constant_MJ_per_m3": 0.09, "anisotropy_energy_meV_per_magnetic_atom": 0.048, "easy_axis": "b", "hard_axis": "[−0.56 0 1]", "direction_is_clear_of_the_k_point_error": true, "orbital_moments_μB": {"spins along b": {"Fe": 0.038}, "spins along [1 0 0.07]": {"Fe": 0.038}}}, "ground_state": {"method": "r²SCAN", "program": "dft", "energy_above_hull_meV_per_atom": 59, "magnetic_order": "antiferromagnetic"}, "notes_on_the_results": {"notes": ["Spin–orbit coupling is added to the collinear state by second variation. In r²SCAN the spin moments within atomic spheres are Fe ±0.97 μB.", "The easiest direction is b. Spins along [1 0 0.07] cost 0.048 meV per magnetic atom more, and along [−0.56 0 1], the hardest, 0.219. The barrier between the first two is K = 0.090 MJ/m³, to within about 0.010 from the k-points and how they are summed. The order has less symmetry than the crystal, and this is for the domain whose spins are reversed by the shortest step along a and kept by that along b.", "In meV per magnetic atom, the energy along [1 0 0.07] less that along b is made of +0.055 from spin–orbit coupling in second variation with smearing, −0.011 from removing the smearing and +0.004 from the dipolar fields between the atoms (without a sample's shape). Half the change in each element's spin–orbit energy is La −0.021, Fe −0.027, Ru +0.103, P −0.004. That splits what two elements cause together equally between them, and would add up to the first part if second order were exact.", "Orbital moments are means over a site's atoms, projected on orthogonalised (Löwdin) atomic orbitals, in second variation, and positive where parallel to the atom's spin.", "The dipolar part is summed over the spin density of the run without spin–orbit coupling. It leaves out each atom's field on itself, taking an atom to be all the points that lie nearest to it.", "In its projected form, r²SCAN sees the spin density only along the direction that is being tested, so a tilt of the spins away from that direction has no exchange field.", "The finest k-mesh has 2,304 points. The directions' energies are summed on it by tetrahedra, which have no smearing but converge more slowly with the k-mesh. The density, the spin and orbital moments and the elements' shares have a Gaussian smearing of 0.1 eV. The PAW data and the cutoff, of 561 eV, are the defaults of the DFT code."]}, "run_times": {"this_property": ["r²SCAN single point (10 atoms, 288 k-points, spin-polarised): 40 s on 8 vCPUs (Intel Xeon).", "NumPy and SciPy, dipolar sum over the spin density: 3 s on 8 vCPUs (Intel Xeon).", "r²SCAN single point with force-theorem magnetic anisotropy, continued from the converged state (10 atoms, 288 k-points, 2,304-point k-mesh for the non-self-consistent bands, spin-polarised): 5.1 min on 8 vCPUs (Intel Xeon).", "Together these used 47 vCPU-minutes."]}}